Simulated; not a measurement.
{"formula": "Rb2CuBr4", "space_group": "P4/mmm", "property": "electric field gradients and quadrupole couplings", "method": {"name": "r²SCAN+U+rVV10 (U = 3 eV on Cu)", "program": "dft", "known_error": "In our tests on 74 crystals, none a known magnet or with a U, 83 quadrupole couplings lay typically 10% from the measured ones, but small ones can be far off, and in four salts with nearly degenerate d orbitals Fe's Mössbauer splittings were mostly 1.6 to 3 times too large."}, "notes": ["The gradients are for atoms at rest. Vzz is the tensor's principal value of largest size. A coupling is the size of eQVzz/h, for the isotope's tabulated quadrupole moment Q (Stone, IAEA, INDC(NDS)-0833, 2021).", "The gradients are those of the magnetic state, whose order, uneven filling of the orbitals or slight distortion can give a site a gradient or an asymmetry that the structure's symmetry forbids. Where it makes a site's atoms differ, the largest is given. An NQR line leaves out the hyperfine field of that order, which would split it.", "The remaining notes are on the crystal's structure and ground state.", "In our tests on five chlorides and bromides, the gap in r²SCAN with a U was up to 1.5 eV too narrow.", "r²SCAN+U+rVV10 can choose the wrong magnetic order, or give one to a crystal that really has none."], "caution": "The crystal's structure or ground state is in some doubt; see the notes after the results.", "structure": {"cell": {"a": 7.55, "c": 4.424}, "sites": [["Rb", "2e", 0, 0.5, 0.5], ["Cu", "1a", 0, 0, 0], ["Br", "4j", 0.2276, 0.2276, 0]], "relaxed_in": "r²SCAN+U+rVV10 (U = 3 eV on Cu)", "starting_structure": "a calculated one, made by putting other elements into a structure from the Materials Project or the Crystallography Open Database and relaxing it with the learned potential PET-OMat"}, "values": {"sites": {"Rb": {"Vzz_1e21_V_per_m2": 1.26, "asymmetry": 0.76, "isotope": "87Rb", "quadrupole_coupling_size_MHz": 4.08, "highest_NQR_line_MHz": 2.23}, "Cu": {"Vzz_1e21_V_per_m2": -5.28, "asymmetry": 0.0, "Vzz_axis": "along c", "isotope": "63Cu", "quadrupole_coupling_size_MHz": 28.1, "highest_NQR_line_MHz": 14.0}, "Br": {"Vzz_1e21_V_per_m2": 28.7, "asymmetry": 0.3, "isotope": "79Br", "quadrupole_coupling_size_MHz": 214, "highest_NQR_line_MHz": 109}}}, "ground_state": {"method": "r²SCAN+U+rVV10", "program": "dft", "energy_above_hull_meV_per_atom": 19, "magnetic_order": "antiferromagnetic"}, "notes_on_the_results": {"notes": ["By Löwdin's projections, Cu's d orbitals hold 9.56 electrons, and dxy + dx²−y² − (dxz + dyz)/2 − dz² is −0.40, with z along the axis of Vzz. These counts move charge from anions to cations, so they compare only between sites with like neighbours, and to about 0.03 electron. A positive imbalance makes Vzz more positive, but uneven p orbitals, which aren't counted, often outweigh it.", "The remaining notes are on the crystal's structure and ground state.", "Another structure of this formula, one built by analogy in space group Cmce, lies 14 meV per atom below the crystal.", "The electrons with a U may settle in several states, and this is the lowest that a search found in this cell."]}, "run_times": {"this_property": ["r²SCAN+U+rVV10 single point with electric field gradients (14 atoms, 96 k-points, spin-polarised): 34 s on 16 vCPUs (Intel Xeon).", "r²SCAN+U+rVV10 single point (14 atoms, 96 k-points, spin-polarised): 28 s on 16 vCPUs (AMD EPYC).", "Together these used 17 vCPU-minutes."]}}